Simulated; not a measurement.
{"formula": "PdRuF5", "space_group": "P-1", "property": "band gap", "method": {"name": "HSE06, without phonons or spin–orbit coupling", "program": "dft", "known_error": "In our one test on a magnet of a 4d or 5d metal HSE06's gap was about 2 eV wider than the measured one, and in 44 magnetic insulators of 3d metals it missed by 0.7 eV on average."}, "notes": ["The least direct gap is taken within one spin.", "Coordinates of k are in the reciprocal axes of the conventional cell.", "The remaining notes are on the crystal's structure and ground state.", "Without a U, r²SCAN can turn an insulating oxide or halide with moments into a metal.", "r²SCAN can give a metal moments that are too large, or that the real one lacks, and can choose the wrong order."], "caution": "The crystal's structure or ground state is in some doubt; see the notes after the results.", "structure": {"cell": {"a": 5.388, "b": 5.549, "c": 7.53, "alpha": 70.09, "beta": 69.34, "gamma": 73.59}, "sites": [["Pd", "2i", 0.4976, 0.501, 0.2478], ["Ru", "1a", 0, 0, 0], ["Ru", "1b", 0, 0, 0.5], ["F", "2i", 0.0915, 0.0772, 0.7077], ["F", "2i", 0.2695, 0.6826, 0.0108], ["F", "2i", 0.2717, 0.2019, 0.9441], ["F", "2i", 0.2734, 0.6803, 0.5142], ["F", "2i", 0.2789, 0.1946, 0.3196]], "relaxed_in": "r²SCAN", "starting_structure": "a calculated one from the Alexandria database"}, "values": {"band_gap_eV": 0.4, "gap_type": "indirect", "valence_top_at": "zone-boundary point k = (0.5, 0.5, 0)", "conduction_bottom_at": "zone-boundary point k = (0, 0.5, 0)", "least_direct_gap_eV": 0.56, "least_direct_gap_at": "zone-boundary point k = (0.5, 0.5, 0)"}, "ground_state": {"method": "r²SCAN", "program": "dft", "energy_above_hull_meV_per_atom": 78, "band_gap_eV": 0.0, "magnetic_order": "ferromagnetic"}, "notes_on_the_results": {"notes": ["Both edges belong to the minority spin.", "The remaining notes are on the crystal's structure and ground state.", "The crystal's relaxation began in space group C2/c with 14 atoms in the primitive cell, and didn't keep that symmetry.", "The ground state leaves out spin–orbit coupling, which is strong on Ru, and can change or remove the moments, and with them the order and any gap."]}, "run_times": {"this_property": ["HSE06 single point with band energies, 3 runs (14 atoms, 75 k-points, spin-polarised): from 95 s to 1.8 min (both of those: bands at 16 k-points) on 16 vCPUs (AMD EPYC), summing to 5.1 min.", "PBEsol+U single point, 2 runs (14 atoms, 18 k-points, spin-polarised): 8 to 9 s each on 4 vCPUs (AMD EPYC).", "PBEsol+U search for the lowest filling of the orbitals (14 atoms, 18 k-points, spin-polarised, light settings): 3.6 min on 4 vCPUs (AMD EPYC).", "Together these used 97 vCPU-minutes."]}}